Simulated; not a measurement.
{"formula": "Rb3(AsF6)Cl2", "space_group": "C2/m", "property": "Bader charges", "method": {"name": "r²SCAN, with Bader's analysis of the density", "program": "our DFT code", "known_error": "In our tests on over 100 crystals, our DFT code's and VASP's mean charges of an element differed by 0.01 e in the median, and by about 0.3 e at most, in perchlorates, where our DFT code's match a calculation with all the electrons."}, "notes": ["A Bader charge is not an oxidation state: in a salt it's usually smaller, and in an alloy it also counts how the atoms share the space.", "Our own script averages the atoms' charges, and gives any maximum of the density on a bond between two like atoms of a non-metal or metalloid to those atoms.", "The remaining notes are on the crystal's structure and ground state.", "The gap of a halide in r²SCAN is typically 25 to 35% too narrow, by our tests."], "structure": {"cell": {"a": 15.625, "b": 7.737, "c": 4.877, "beta": 89.96}, "sites": [["Rb", "2a", 0, 0, 0], ["Rb", "4f", 0.25, 0.25, 0.5], ["As", "2d", 0, 0.5, 0.5], ["Cl", "4i", 0.1977, 0, 0.9956], ["F", "4i", 0.4005, 0, 0.3385], ["F", "8j", 0.0368, 0.3392, 0.279]], "relaxed_in": "r²SCAN", "starting_structure": "a calculated one from the Alexandria database"}, "values": {"mean_charges_e": {"Rb": 0.89, "As": 3.26, "Cl": -0.85, "F": -0.71}, "mean_basin_volumes_Å3": {"Rb": 28.5, "As": 5.1, "Cl": 38.6, "F": 16.7}}, "ground_state": {"method": "r²SCAN", "program": "our DFT code", "energy_above_hull_meV_per_atom": 62, "magnetic_order": "none"}, "notes_on_the_results": {"notes": ["The basins leave out 9% of the cell, where the density is under 0.001 electrons per bohr³."]}, "run_times": {"this_property": ["Our DFT code, r²SCAN single point with Bader charges (12 atoms, 120 k-points): 30 s on 4 vCPUs (Intel Xeon)."]}}